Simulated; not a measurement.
{"formula": "Cu2Zn0.5Fe0.5SnS4", "space_group": "I-42m", "property": "random alloy", "of": {"alloy": "Cu2Zn1-xFexSnS4", "x": 0.5}, "method": {"name": "r²SCAN on a special quasirandom cell of 128 atoms, at 0 K and without the entropy of mixing; the gap is HSE06's without spin–orbit coupling, from that cell's highest filled level to its lowest empty one", "program": "The DFT code, and icet 4.0 for the arrangement", "known_error": "We have no test on such alloys, and in our tests on seven alloys with a gap and no moments, whose interaction parameters were between 0 and 0.25 eV, those lay 0.03 eV from measured or fitted values on average, usually above."}, "notes": ["In our tests two codes' mixing energies differed by up to 1.3 meV per atom, which here would be 0.04 eV in the interaction parameter.", "Without a U, r²SCAN's gap in a compound with moments on an open d shell can be several times too narrow, or missing.", "r²SCAN can choose the wrong magnetic order for an end member, or give one to a crystal that really has none.", "The distances are means over each shared site's 4 nearest atoms."], "values": {"band_gap_eV": null, "mixing_energy_meV_per_atom": -0.4, "interaction_parameter_eV_per_shared_site": -0.014, "formation_energy_eV_per_atom": -0.524, "net_spin_moment_μB_per_atom": 0.0, "mean_sizes_of_spin_moments_in_atomic_spheres_μB": {"Fe": 3.22}, "density_g_per_cm3": 4.57, "volume_Å3_per_atom": 19.75, "volume_above_vegards_law_percent": -0.1, "mean_nearest_neighbour_distances_Å": {"Zn–S": 2.34, "Fe–S": 2.32}}, "structure": {"cell": {"a": 5.423, "c": 10.745}, "sites": [["Cu", "4d", 0, 0.5, 0.25], [{"Zn": 0.5, "Fe": 0.5}, "2a", 0, 0, 0], ["Sn", "2b", 0, 0, 0.5], ["S", "8i", 0.2404, 0.2404, 0.1325]], "relaxed_in": "r²SCAN", "starting_structure": "one between the relaxed Cu2ZnSnS4 and Cu2FeSnS4, both begun in the structure of Cu2ZnSnS4, which is a calculated one from the Materials Project"}, "ground_state": {"method": "r²SCAN", "program": "dft", "energy_above_hull_meV_per_atom": 12}, "notes_on_the_results": {"notes": ["Its gap in HSE06 has no value. The magnetic cell is over our size limit for HSE06, of about 1370 valence electrons.", "Among measured and predicted phases the hull is of Cu3SnS4 (I-42m), CuFeS2 (I-42d), SnS (Pnma) and ZnS (F-43m), and lies 12 meV per atom below the end members in this structure, from which the mixing energy is taken.", "The cell's spins were started in the antiferromagnetic order that was found for Cu2FeSnS4. No other start was tried, so a lower state may exist, and a real alloy's spins may be disordered. The mixing energy is taken from each end member's own lowest state, which for Cu2ZnSnS4 has no moments.", "The structure is the supercell's average, in Cu2ZnSnS4's symmetry, and the atoms lie up to 0.03 Å from its sites. A learned potential took the relaxation's first steps, and DFT finished it.", "The formation energy is relative to fcc Cu, ferromagnetic bcc Fe, hcp Zn, grey Sn and orthorhombic S₈."]}, "run_times": {"this_property": ["r²SCAN single point, 6 runs (8 atoms): from 3 s (75 k-points, light settings) to 6 s (256 k-points) on 4 vCPUs (AMD EPYC), summing to 28 s.", "r²SCAN relaxation (8 atoms, 147 k-points, 4 steps): 6 s on 4 vCPUs (AMD EPYC).", "r²SCAN single point with band energies, 3 runs (8 atoms, 147 k-points): from 9 s (bands at 3 k-points) to 17 s (bands at 90 k-points) on 4 vCPUs (AMD EPYC), summing to 35 s.", "r²SCAN+SOC single point with band energies (8 atoms, 75 k-points, bands at 8 k-points): 11 s on 4 vCPUs (AMD EPYC).", "r²SCAN+SOC single point with band energies (8 atoms, 75 k-points, with a search for the band edges over many further k-points): 10 s on 16 vCPUs (AMD EPYC).", "The learned potential PET-OMat, first guess at the structure, which DFT may not use (8 atoms): 10 s on 4 vCPUs (AMD EPYC).", "r²SCAN single point, 9 runs: from 7 s (8 atoms, 75 k-points, light settings) to 33 s (16 atoms, 64 k-points, spin-polarised, light settings) on 4 vCPUs (Intel Xeon), summing to 2.7 min.", "r²SCAN single point, 3 runs (spin-polarised): from 16 s (16 atoms, 64 k-points, light settings) to 13 min (128 atoms, 3×3×3 k-mesh) on 16 vCPUs (Intel Xeon), summing to 13 min.", "r²SCAN relaxation (8 atoms, 147 k-points, spin-polarised, 5 steps): 22 s on 4 vCPUs (Intel Xeon).", "r²SCAN relaxation (128 atoms, 12 k-points, spin-polarised, 4 steps): 8.5 min on 16 vCPUs (Intel Xeon).", "r²SCAN single point with band energies, 4 runs (spin-polarised): from 36 s (16 atoms, 128 k-points, bands at 15 k-points) to 32 min (128 atoms, 3×3×3 k-mesh, bands at 48 k-points) on 16 vCPUs (Intel Xeon), summing to 57 min.", "The learned potential PET-OMat, relaxations of the shaken end members, with the choice of their supercell (128 atoms): 32 s on 4 vCPUs (AMD EPYC).", "icet and the learned potential PET-OMat, search for a special quasirandom structure, and its relaxation to start DFT from (128 atoms): 17 s on 4 vCPUs (AMD EPYC).", "Together these used 21 vCPU-hours.", "Of these, the runs added for a random alloy's supercell (methods run: r²SCAN, a learned potential) used 21 vCPU-hours.", "A calculation may also rest on runs that weren't added for it.", "Its runs, timed or not, include those on its pure end members."]}}